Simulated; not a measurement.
{"formula": "PdPuO4", "space_group": "P2_1/c", "property": "magnetic ground state among collinear orders", "method": {"name": "r²SCAN", "program": "dft", "known_error": "On compounds of Ce, Yb and the actinides in our tests, it told rightly whether a magnet has a net moment or is an antiferromagnet in 29 of 41, and gave moments to 30 of 43 that have no magnetic order."}, "notes": ["The moments are spins alone, and a site's is that within a sphere whose radius is about 0.4 of its atom's shortest bond.", "A label such as O1 counts that element's sites, in the structure's order.", "The values with spin–orbit coupling rest on a further run, with no atom moved and the spins started along c. All the others leave it out. A small change in an actinide's spin doesn't show that the coupling matters little.", "A partly filled 5f shell has several states in r²SCAN, and a calculation can end in one that is up to 0.1 eV per atom above the lowest, with another gap and another ranking of the magnetic orders.", "The moments on plutonium are the spins alone, without the orbital moment, which opposes the spin and is usually as large or larger. The real moments on plutonium, and their order, may be quite different, or they may vanish.", "The fillings of the 5f orbitals in these states weren't compared, so some of the difference between them may not be a coupling of the spins.", "r²SCAN puts the filled 5f levels of plutonium too high and the empty ones too low, so the real gap may be much wider than r²SCAN's, as it was by 1.5 to 2 eV in our tests of three dioxides.", "The ground state's two gaps alone don't show whether spin–orbit coupling has inverted the bands.", "With spin–orbit coupling a gap in r²SCAN is usually too narrow, unless the bands are inverted, so it needn't be nearer the real one than the gap without."], "caution": "Some of these results are doubtful; see the notes after them.", "values": {"magnetic_order": "antiferromagnetic", "kind_of_order_is_decided_in_this_method": true, "net_moment_μB_per_formula_unit": 0.0, "site_moments_μB": {"Pd": [0.41, -0.41], "Pu": [2.79, -2.79], "O1": [0.2, -0.2, 0.08, -0.08], "O2": [0.1, -0.1]}, "with_spin_orbit": {"sizes_of_spin_moments_μB": {"Pd": 0.4, "Pu": 2.6, "O": {"from": 0.06, "to": 0.18}}}, "without_it_on_the_same_k_points": {"sizes_of_spin_moments_μB": {"Pd": 0.41, "Pu": 2.79, "O": {"from": 0.08, "to": 0.2}}}, "list_of_orders": [{"order": "the ground state's order (spins opposed in half of the Pd–Pu pairs at 3.11 Å, half at 3.89 Å, all of the Pd–Pd pairs at 3.96 Å, none of the Pu–Pu pairs at 3.96 Å and 1/3 of the Pd–Pd pairs at 5.82 Å)", "energy_meV_per_magnetic_atom": -45}, {"order": "spins opposed in none of the Pd–Pu pairs at 3.11 Å, all at 3.89 Å, all of the Pd–Pd pairs at 3.96 Å, all of the Pu–Pu pairs at 3.96 Å and 2/3 of the Pd–Pd pairs at 5.82 Å", "energy_meV_per_magnetic_atom": -38}, {"order": "spins opposed in half of the Pd–Pu pairs at 3.11 Å, half at 3.89 Å, all of the Pd–Pd pairs at 3.96 Å, none of the Pu–Pu pairs at 3.96 Å and 2/3 of the Pd–Pd pairs at 5.82 Å", "energy_meV_per_magnetic_atom": -36}, {"order": "spins opposed in all of the Pd–Pu pairs at 3.11 Å, none at 3.89 Å, all of the Pd–Pd pairs at 3.96 Å, all of the Pu–Pu pairs at 3.96 Å and 2/3 of the Pd–Pd pairs at 5.82 Å", "energy_meV_per_magnetic_atom": -18.5}, {"order": "Pd opposed to Pu (spins opposed in all of the Pd–Pu pairs at 3.11 Å, all at 3.89 Å, none of the Pd–Pd pairs at 3.96 Å, none of the Pu–Pu pairs at 3.96 Å and none of the Pd–Pd pairs at 5.82 Å)", "energy_meV_per_magnetic_atom": 0}, {"order": "Pd opposed to Pu (spins opposed in all of the Pd–Pu pairs at 3.11 Å, all at 3.89 Å, none of the Pd–Pd pairs at 3.96 Å, none of the Pu–Pu pairs at 3.96 Å and none of the Pd–Pd pairs at 5.82 Å) with another filling of the orbitals", "energy_meV_per_magnetic_atom": 7.2}]}, "structure": {"cell": {"a": 5.83, "b": 5.109, "c": 6.056, "beta": 116.86}, "sites": [["Pd", "2a", 0, 0, 0], ["Pu", "2d", 0.5, 0, 0.5], ["O", "4e", 0.1548, 0.1862, 0.3423], ["O", "4e", 0.3439, 0.6767, 0.6495]], "relaxed_in": "r²SCAN", "starting_structure": "a calculated one from the Alexandria database"}, "ground_state": {"method": "r²SCAN", "program": "dft", "energy_above_hull_meV_per_atom": 107}, "notes_on_the_results": {"notes": ["By their coarse meshes of k-points, the list's energies can be several meV off.", "Spins are parallel out to 5.11 Å, and opposed in all of the Pu–Pu pairs at 5.81 Å and in all at 5.83 Å. The spins form alternating (100) layers, 5.2 Å apart.", "This is the lowest state found from 20 collinear starts. The list's distances and energies, per Pu, are from rougher runs with fewer k-points, on the structure relaxed from parallel spins. With the two compared states relaxed and with the full k-points, this state lies 38 meV per Pu below parallel spins. The list leaves out further states, from −27 up. In the list, the states at −18.5, 0 and +7.2 are metals.", "In its magnetic order, a distortion shifts atoms by up to 0.01 Å, which is averaged out in the structure that is given.", "A run with spin–orbit coupling can settle in several states, so it was started both afresh and from the saved density of a run without the coupling. The start from the density gives the values with the coupling, since it ended 21 meV per Pu atom below the fresh start, which had a gap of 0.39 eV. These starts can't rule out a still lower state. Each run that read the density was on the DFT code, and its time includes a repeat of the run that saved it."]}}